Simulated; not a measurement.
{"formula": "Y3Al5O12", "space_group": "Ia-3d", "property": "a dopant's or impurity's charge states, levels and formation energy", "of": {"defect": "interstitial Mo"}, "series": ["Guests between the atoms in Y3Al5O12 (Ia-3d)", "Mo between the atoms in different crystals"], "results": {"r²SCAN": {"method": {"name": "r²SCAN supercell at one k-point, searched from several starting structures in PBEsol, with more supplied afterwards, corrected for its size, and set against HSE06's band edges, with the energies of the states that are stable or nearly so from a larger supercell of 160 atoms", "program": "VASP 6.6.1 for the supercells and the alignment of the band edges, and our DFT code for the host's permittivities, gap in HSE06 and competing phases, with our own scripts for the search, the relaxations and the size correction", "known_error": "As it's run here, against 10 measured levels of interstitials (all in Si or Ge), this method was 0.08 eV off on average, or 7% of the gap (18% at worst), where guessing mid-gap is 27% off. Any that it didn't find in the gap (2) count as at its edge. That passed our mark. As it's run here, against 33 measured levels of 4d and 5d metals on a site (21 in Si or Ge), this method was 0.18 eV off on average, or 14% of the gap (35% at worst), and mostly too high, where guessing mid-gap is 26% off. Any that it didn't find in the gap (5) count as at its edge. That passed our mark. The tests of the method as it's run here weren't blind: the calculation, and our rules for which values count, were refined after results on those cases had been seen, though nothing was fitted to them. Formation energies were checked only for 8 interstitial 3d metals in Si, and were 0.43 eV (16%) from measured ones on average, and mostly too low.", "formation_energies": "They are VASP's, all lowered by 0.18 eV, which is our DFT code's difference from it on single points at a charge of +3, each with its own elements. That is because VASP's PAW files here are lighter."}, "values": {"host_band_gap_in_HSE06_eV": 6.25, "stable_charges": [6, 5, 4, 3, 2, 1, 0], "further_charges_may_be_stable": true, "transition_levels": [{"charges": "+6/+5", "above_valence_band_eV": 0.75, "below_conduction_band_eV": 5.5}, {"charges": "+5/+4", "above_valence_band_eV": 1.84, "below_conduction_band_eV": 4.42}, {"charges": "+4/+3", "above_valence_band_eV": 3.07, "below_conduction_band_eV": 3.18}, {"charges": "+3/+2", "above_valence_band_eV": 4.01, "below_conduction_band_eV": 2.25}, {"charges": "+2/+1", "above_valence_band_eV": 4.67, "below_conduction_band_eV": 1.59}, {"charges": "+1/0", "above_valence_band_eV": 4.97, "below_conduction_band_eV": 1.28}], "formation_energy_with_fermi_level_at_valence_band_top_eV": {"+6": -9.57, "+5": -8.83, "+4": -6.99, "+3": -3.92, "+2": 0.09, "+1": 4.75, "0": 9.73}, "formation_energy_with_fermi_level_in_mid_gap_eV": 5.46, "growth_for_these_energies": {"favours_the_defect": "most", "chemical_potentials_from_elements_at_0_K_eV": {"Mo": 0.0}, "in_equilibrium_with": ["elemental Mo"]}, "unpaired_electrons": {"+6": 0, "+5": 1, "+4": 2, "+3": 3, "+2": 2, "+1": 1, "0": 0}, "capture_of_a_carrier": {"charge_before": 4, "captures": "electron", "zero_phonon_line_eV": 3.19, "relaxation_energy_eV": 0.84, "mean_phonon_energy_meV": null, "huang_rhys_factor": null, "classical_barrier_to_nonradiative_capture_eV": null, "emission_peak_if_radiative_eV": 2.35, "emission_width_at_300_K_eV": null}}, "bader_charges": {"method": "Bader's partition of r²SCAN's density in our DFT code, on VASP's structures and spins, in units of e. They are usually much smaller than formal charges.", "by_the_cell's_charge": {"+6": {"guest": 2.97, "nearest_neighbours": [{"element": "O", "count": 6, "mean_charge": -1.34, "in_the_perfect_crystal": -1.64}]}, "+5": {"guest": 2.69, "nearest_neighbours": [{"element": "O", "count": 6, "mean_charge": -1.41, "in_the_perfect_crystal": -1.64}]}, "+4": {"guest": 2.35, "nearest_neighbours": [{"element": "O", "count": 6, "mean_charge": -1.47, "in_the_perfect_crystal": -1.64}]}, "+3": {"guest": 1.82, "nearest_neighbours": [{"element": "O", "count": 6, "mean_charge": -1.52, "in_the_perfect_crystal": -1.64}]}, "+2": {"guest": 1.27, "nearest_neighbours": [{"element": "Al", "count": 1, "mean_charge": 2.55, "in_the_perfect_crystal": 2.57}, {"element": "O", "count": 6, "mean_charge": -1.55, "in_the_perfect_crystal": -1.64}]}, "+1": {"guest": 0.86, "nearest_neighbours": [{"element": "Al", "count": 1, "mean_charge": 2.55, "in_the_perfect_crystal": 2.57}, {"element": "O", "count": 6, "mean_charge": -1.57, "in_the_perfect_crystal": -1.64}]}, "0": {"guest": 0.99, "nearest_neighbours": [{"element": "Y", "count": 3, "mean_charge": 1.88, "in_the_perfect_crystal": 2.25}, {"element": "O", "count": 6, "mean_charge": -1.59, "in_the_perfect_crystal": -1.64}]}}}, "second_code": {"method": "Our DFT code repeated the stable states in r²SCAN as single points on VASP's structures and spins, with its own PAW files and its own energies of the elements. It then searched each for a lower electronic state, with the spin free and the atoms held. The structures, the band edges, any change in a larger supercell and any hydrogen-like estimate are taken from the first calculation, so those aren't checked.", "levels_above_valence_band": {"(+6/+5)": {"VASP_eV": 0.75, "dft_eV": 0.77, "difference_as_percent_of_the_gap": 0.3}, "(+5/+4)": {"VASP_eV": 1.84, "dft_eV": 1.83, "difference_as_percent_of_the_gap": -0.1}, "(+4/+3)": {"VASP_eV": 3.07, "dft_eV": 3.07, "difference_as_percent_of_the_gap": 0.0}, "(+3/+2)": {"VASP_eV": 4.01, "dft_eV": 4.03, "difference_as_percent_of_the_gap": 0.4}, "(+2/+1)": {"VASP_eV": 4.67, "dft_eV": 4.68, "difference_as_percent_of_the_gap": 0.3}, "(+1/0)": {"VASP_eV": 4.97, "dft_eV": 4.99, "difference_as_percent_of_the_gap": 0.3}}, "formation_energy_from_the_elements_in_mid_gap": {"VASP_eV": 5.64, "dft_eV": 5.46, "difference_as_percent": -3.2}, "search_by_charge": {"+6": "It found no state more than 0.05 eV lower.", "+5": "It found no state more than 0.05 eV lower.", "+4": "It found no state more than 0.05 eV lower.", "+3": "It found no state more than 0.05 eV lower.", "+2": "It found no state more than 0.05 eV lower.", "+1": "It found no state more than 0.05 eV lower.", "0": "It found no state more than 0.05 eV lower."}}, "g0w0": {"method": "Our DFT code ran G₀W₀ from r²SCAN, without spin–orbit coupling, on the host's own cell, with a k-mesh of 2×2×2, and on the defect's closed shells, with the supercell's 80 sites and one k-point. A closed shell's quasiparticle gives the level with the atoms held, and our own code corrects that for the cell's size, taking its charge as a point. VASP's energy of the relaxation that follows is added where an electron leaves, and subtracted where one arrives. A level that takes several electrons at once is the mean of its steps. These levels weren't converged in the cell's size or checked against measurements, and a d or f level can depend strongly on the functional from which G₀W₀ starts.", "host's_gap_eV": 7.38, "levels": {"(+6/+5)": {"r²SCAN's_level_as_percent_of_HSE06's_gap": 12, "G₀W₀'s_level_above_its_valence_band_eV": 0.92, "as_percent_of_its_gap": 12, "steps": [{"from_charge": 6, "to_charge": 5, "G₀W₀'s_level_with_the_atoms_held_eV": 2.12, "r²SCAN's_relaxation_energy_eV": 1.17, "change_in_a_larger_supercell_eV": -0.03}]}, "(+1/0)": {"r²SCAN's_level_as_percent_of_HSE06's_gap": 80, "G₀W₀'s_level_above_its_valence_band_eV": 5.62, "as_percent_of_its_gap": 76, "steps": [{"from_charge": 0, "to_charge": 1, "G₀W₀'s_level_with_the_atoms_held_eV": 4.71, "r²SCAN's_relaxation_energy_eV": 0.97, "change_in_a_larger_supercell_eV": -0.06}]}}}}, "HSE06": {"method": {"name": "HSE06 supercell at one k-point, with the atoms relaxed from where r²SCAN left them after a search in PBEsol, and from the structures that were supplied afterwards, and corrected for its size, with r²SCAN's changes of energy in a larger supercell of 160 atoms", "program": "Our DFT code, after the semilocal runs in VASP 6.6.1, with our own scripts for the search, the relaxations and the size correction", "known_error": "As it's run here, against 9 measured levels of interstitials (all in Si or Ge), this method was 0.13 eV off on average, or 12% of the gap (28% at worst), where guessing mid-gap is 26% off. Any that it didn't find in the gap (2) count as at its edge. That missed our pass mark, since it lacked over a fifth of the levels. It gave no value for 1 more. As it's run here, against 33 measured levels of 4d and 5d metals on a site (21 in Si or Ge), this method was 0.12 eV off on average, or 10% of the gap (32% at worst), and mostly too high, where guessing mid-gap is 26% off. Any that it didn't find in the gap (6) count as at its edge. That passed our mark. The tests of the method as it's run here weren't blind: the calculation, and our rules for which values count, were refined after results on those cases had been seen, though nothing was fitted to them."}, "values": {"host_band_gap_eV": 6.28, "stable_charges": [6, 5, 4, 3, 2, 1, 0], "further_charges_may_be_stable": true, "transition_levels": [{"charges": "+6/+5", "above_valence_band_eV": 0.42, "below_conduction_band_eV": 5.86}, {"charges": "+5/+4", "above_valence_band_eV": 1.67, "below_conduction_band_eV": 4.61}, {"charges": "+4/+3", "above_valence_band_eV": 3.07, "below_conduction_band_eV": 3.21}, {"charges": "+3/+2", "above_valence_band_eV": 3.93, "below_conduction_band_eV": 2.35}, {"charges": "+2/+1", "above_valence_band_eV": 4.72, "below_conduction_band_eV": 1.57}, {"charges": "+1/0", "above_valence_band_eV": 5.25, "below_conduction_band_eV": 1.04}], "capture_of_a_carrier": {"charge_before": 4, "captures": "electron", "zero_phonon_line_eV": 3.21, "relaxation_energy_eV": 0.77, "mean_phonon_energy_meV": null, "huang_rhys_factor": null, "classical_barrier_to_nonradiative_capture_eV": null, "emission_peak_if_radiative_eV": 2.45, "emission_width_at_300_K_eV": null}}}, "DD-RSH-CAM": {"method": {"name": "DD-RSH-CAM supercell at one k-point, with the atoms relaxed from where r²SCAN left them after a search in PBEsol, and from the structures that were supplied afterwards, and corrected for its size, with r²SCAN's changes of energy in a larger supercell of 160 atoms", "program": "Our DFT code, after the semilocal runs in VASP 6.6.1, with our own scripts for the search, the relaxations and the size correction", "known_error": "As it's run here, against 9 measured levels of interstitials (all in Si or Ge), this method was 0.23 eV off on average, or 20% of the gap (54% at worst), and mostly too high, where guessing mid-gap is 26% off. Any that it didn't find in the gap (2) count as at its edge. That missed our pass mark, since it lacked over a fifth of the levels. It gave no value for 1 more. As it's run here, against 31 measured levels of 4d and 5d metals on a site (21 in Si or Ge), this method was 0.17 eV off on average, or 13% of the gap (32% at worst), and mostly too high, where guessing mid-gap is 25% off. Any that it didn't find in the gap (6) count as at its edge. That passed our mark. It gave no value for 2 more. The tests of the method as it's run here weren't blind: the calculation, and our rules for which values count, were refined after results on those cases had been seen, though nothing was fitted to them."}, "values": {"host_band_gap_eV": 8.08, "stable_charges": [6, 5, 4, 3, 2, 1, 0], "further_charges_may_be_stable": true, "transition_levels": [{"charges": "+6/+5", "above_valence_band_eV": 1.1, "below_conduction_band_eV": 6.98}, {"charges": "+5/+4", "above_valence_band_eV": 2.46, "below_conduction_band_eV": 5.61}, {"charges": "+4/+3", "above_valence_band_eV": 4.2, "below_conduction_band_eV": 3.87}, {"charges": "+3/+2", "above_valence_band_eV": 5.27, "below_conduction_band_eV": 2.81}, {"charges": "+2/+1", "above_valence_band_eV": 6.08, "below_conduction_band_eV": 2.0}, {"charges": "+1/0", "above_valence_band_eV": 6.73, "below_conduction_band_eV": 1.35}], "capture_of_a_carrier": {"charge_before": 3, "captures": "hole", "zero_phonon_line_eV": 4.2, "relaxation_energy_eV": 2.18, "mean_phonon_energy_meV": null, "huang_rhys_factor": null, "classical_barrier_to_nonradiative_capture_eV": null, "emission_peak_if_radiative_eV": 2.02, "emission_width_at_300_K_eV": null}}}}, "agreement": "The functionals r²SCAN, HSE06 and DD-RSH-CAM agree that this defect can turn positive (a donor level), and that it is stable at a charge of +6, +5, +4, +3, +2, +1 and 0. A level counts here however deep it is, and needn't dope the crystal. Further charges may be stable in each. Of the levels that can be compared, (+6/+5) differs most: r²SCAN, HSE06 and DD-RSH-CAM put it 12%, 7% and 14% of the way up their gaps, and differ by 7% of the gap. These results aren't independent: they share the structures that were supplied, the hybrids otherwise start from r²SCAN's structures and spins, or from each other's, and try no other charge, and r²SCAN takes HSE06's band edges.", "formation_energy_from_the_elements_in_mid_gap": {"about": "The guest comes from its element at 0 K, and any atom that it replaces returns to its own, so no compound limits their chemical potentials. The Fermi level is in the middle of HSE06's gap, and each method has its own lowest charge there. The elements have r²SCAN's structures and magnetic orders in each method, but for weak moments and moves worth under 0.05 eV, and any change that r²SCAN found in a larger supercell is added in each. Unless it's noted otherwise, the r²SCAN and rev-vdW-DF2 values are VASP's, shifted by our DFT code's difference from it on single points in r²SCAN. The HSE06 value comes from the same code and supercells as its levels, with no dispersion forces. The rev-vdW-DF2 value comes from single points in VASP on r²SCAN's structures and spins, at each charge within 0.5 eV of the lowest in r²SCAN. HSE06's and rev-vdW-DF2's formation energies haven't been checked against measurements. HSE06's value rests on elemental Mo, and a hybrid is poorly suited to a metal with partly filled d bands.", "r²SCAN": {"program": "VASP, shifted towards our DFT code", "charge": 3, "energy_eV": 5.46}, "HSE06": {"program": "our DFT code", "charge": 3, "energy_eV": 5.27, "by_charge_with_fermi_level_at_valence_band_top_eV": {"+6": -9.32, "+5": -8.9, "+4": -7.23, "+3": -4.16, "+2": -0.23, "+1": 4.49, "0": 9.73}}, "rev-vdW-DF2": {"program": "VASP, shifted towards our DFT code", "charge": 3, "energy_eV": 6.0}, "agreement": {"on_the_sign": "they agree", "spread_eV": 0.73, "spread_as_percent_of_the_mean_size": 13}}, "explaining_quantities": {"about": "These are for the first supercell, and the charges that came out stable, except those whose energy is only an estimate. Each functional relaxes from the last one's structure, and stops once it's predicted to gain under 8 meV more (16 in r²SCAN, after its first step), so distances may be a few hundredths of an Å off its own minimum, or still the last one's. One k-point can split bonds that should be equal, by as much as 6% for a soft centre in a narrow gap, and so a splitting of that size doesn't show a real distortion. A guest's move off its site may be false too. Orbitals are Kohn–Sham ones at the supercell's one k-point, which misses the band edges, and count from that functional's own valence-band top with no correction for the cell's charge, so they aren't transition levels. The nearest atoms needn't all be bonded.", "host_band_edges_on_r²SCAN's_structure_with_the_mean_potentials_aligned": {"r²SCAN": {"valence_band_top_eV": 0.0, "conduction_band_bottom_eV": 5.12}, "HSE06": {"valence_band_top_eV": -0.83, "conduction_band_bottom_eV": 5.42}}, "host_static_permittivity_in_r²SCAN_principal_values": [11.2, 11.2, 11.2], "r²SCAN": {"moments_and_shares": "within VASP's atomic spheres", "by_charge": {"+6": {"nearest_atoms_Å": {"O": [1.85, 1.89, 1.89, 1.9, 1.9, 2.08]}, "largest_move_of_a_host_atom_Å": 2.93, "the_cell's_moment_μB": 0, "highest_filled_orbital": {"eV": -0.16, "percent_on_the_guest": 0}, "lowest_empty_orbital": {"eV": 2.0, "percent_on_the_guest": 73}}, "+5": {"nearest_atoms_Å": {"O": [1.92, 1.92, 1.95, 1.96, 1.98, 2.02]}, "largest_move_of_a_host_atom_Å": 3.01, "the_cell's_moment_μB": 1, "moment_on_the_guest_μB": 0.85, "highest_filled_orbital": {"eV": 1.79, "percent_on_the_guest": 72}, "lowest_empty_orbital": {"eV": 2.55, "percent_on_the_guest": 74}}, "+4": {"nearest_atoms_Å": {"O": [1.98, 1.98, 2.01, 2.02, 2.03, 2.08]}, "largest_move_of_a_host_atom_Å": 2.8, "the_cell's_moment_μB": 2, "moment_on_the_guest_μB": 1.68, "highest_filled_orbital": {"eV": 2.34, "percent_on_the_guest": 76}, "lowest_empty_orbital": {"eV": 3.16, "percent_on_the_guest": 77}}, "+3": {"nearest_atoms_Å": {"O": [2.0, 2.01, 2.17, 2.17, 2.18, 2.18]}, "largest_move_of_a_host_atom_Å": 1.11, "the_cell's_moment_μB": 3, "moment_on_the_guest_μB": 2.36, "highest_filled_orbital": {"eV": 2.67, "percent_on_the_guest": 74}, "lowest_empty_orbital": {"eV": 4.43, "percent_on_the_guest": 70}}, "+2": {"nearest_atoms_Å": {"O": [1.99, 2.13, 2.16, 2.17, 2.28, 2.3], "Al": [2.37]}, "largest_move_of_a_host_atom_Å": 1.25, "the_cell's_moment_μB": 2, "moment_on_the_guest_μB": 1.56, "highest_filled_orbital": {"eV": 3.29, "percent_on_the_guest": 77}, "lowest_empty_orbital": {"eV": 4.55, "percent_on_the_guest": 64}}, "+1": {"nearest_atoms_Å": {"O": [2.08, 2.14, 2.18, 2.25, 2.29, 2.33], "Al": [2.35, 2.54]}, "largest_move_of_a_host_atom_Å": 1.17, "the_cell's_moment_μB": 1, "moment_on_the_guest_μB": 0.84, "highest_filled_orbital": {"eV": 4.04, "percent_on_the_guest": 66}, "lowest_empty_orbital": {"eV": 5.24, "percent_on_the_guest": 32}}, "0": {"nearest_atoms_Å": {"O": [2.16, 2.16, 2.16, 2.16, 2.16, 2.16], "Y": [2.54, 2.54, 2.54]}, "largest_move_of_a_host_atom_Å": 0.42, "the_cell's_moment_μB": 0, "highest_filled_orbital": {"eV": 3.82, "percent_on_the_guest": 58}, "lowest_empty_orbital": {"eV": 5.33, "percent_on_the_guest": 16}}}}, "HSE06": {"moments_and_shares": "Hirshfeld's and Voronoi's, in our DFT code", "by_charge": {"+6": {"nearest_atoms_Å": {"O": [1.84, 1.88, 1.88, 1.89, 1.89, 2.09]}, "largest_move_of_a_host_atom_Å": 2.93, "the_cell's_moment_μB": 0, "highest_filled_orbital": {"eV": -0.16, "percent_on_the_guest": 0}, "lowest_empty_orbital": {"eV": 3.16, "percent_on_the_guest": 60}}, "+5": {"nearest_atoms_Å": {"O": [1.91, 1.91, 1.95, 1.96, 1.98, 2.02]}, "largest_move_of_a_host_atom_Å": 3.01, "the_cell's_moment_μB": 1, "moment_on_the_guest_μB": 0.78, "highest_filled_orbital": {"eV": 1.55, "percent_on_the_guest": 58}, "lowest_empty_orbital": {"eV": 3.8, "percent_on_the_guest": 63}}, "+4": {"nearest_atoms_Å": {"O": [1.97, 1.98, 2.0, 2.01, 2.02, 2.07]}, "largest_move_of_a_host_atom_Å": 2.8, "the_cell's_moment_μB": 2, "moment_on_the_guest_μB": 1.56, "highest_filled_orbital": {"eV": 2.24, "percent_on_the_guest": 62}, "lowest_empty_orbital": {"eV": 4.56, "percent_on_the_guest": 65}}, "+3": {"nearest_atoms_Å": {"O": [2.0, 2.0, 2.15, 2.16, 2.17, 2.17]}, "largest_move_of_a_host_atom_Å": 1.11, "the_cell's_moment_μB": 3, "moment_on_the_guest_μB": 2.23, "highest_filled_orbital": {"eV": 2.68, "percent_on_the_guest": 61}, "lowest_empty_orbital": {"eV": 5.69, "percent_on_the_guest": 49}}, "+2": {"nearest_atoms_Å": {"O": [1.98, 2.11, 2.15, 2.15, 2.25, 2.28], "Al": [2.36]}, "largest_move_of_a_host_atom_Å": 1.24, "the_cell's_moment_μB": 2, "moment_on_the_guest_μB": 1.46, "highest_filled_orbital": {"eV": 3.55, "percent_on_the_guest": 61}, "lowest_empty_orbital": {"eV": 5.94, "percent_on_the_guest": 46}}, "+1": {"nearest_atoms_Å": {"O": [2.08, 2.13, 2.17, 2.24, 2.28, 2.31], "Al": [2.33, 2.54]}, "largest_move_of_a_host_atom_Å": 1.16, "the_cell's_moment_μB": 1, "moment_on_the_guest_μB": 0.77, "highest_filled_orbital": {"eV": 4.43, "percent_on_the_guest": 57}, "lowest_empty_orbital": {"eV": 6.47, "percent_on_the_guest": 11}}, "0": {"nearest_atoms_Å": {"O": [2.16, 2.16, 2.16, 2.16, 2.16, 2.16], "Y": [2.53, 2.54, 2.55]}, "largest_move_of_a_host_atom_Å": 0.42, "the_cell's_moment_μB": 0, "highest_filled_orbital": {"eV": 4.29, "percent_on_the_guest": 49}, "lowest_empty_orbital": {"eV": 6.4, "percent_on_the_guest": 11}}}}, "DD-RSH-CAM": {"moments_and_shares": "Hirshfeld's and Voronoi's, in our DFT code", "by_charge": {"+6": {"nearest_atoms_Å": {"O": [1.81, 1.85, 1.86, 1.87, 1.87, 2.1]}, "largest_move_of_a_host_atom_Å": 2.93, "the_cell's_moment_μB": 0, "highest_filled_orbital": {"eV": -0.15, "percent_on_the_guest": 0}, "lowest_empty_orbital": {"eV": 5.03, "percent_on_the_guest": 61}}, "+5": {"nearest_atoms_Å": {"O": [1.89, 1.9, 1.93, 1.94, 1.97, 2.0]}, "largest_move_of_a_host_atom_Å": 3.02, "the_cell's_moment_μB": 1, "moment_on_the_guest_μB": 0.8, "highest_filled_orbital": {"eV": 1.35, "percent_on_the_guest": 56}, "lowest_empty_orbital": {"eV": 5.71, "percent_on_the_guest": 63}}, "+4": {"nearest_atoms_Å": {"O": [1.96, 1.97, 2.0, 2.01, 2.01, 2.07]}, "largest_move_of_a_host_atom_Å": 2.8, "the_cell's_moment_μB": 2, "moment_on_the_guest_μB": 1.61, "highest_filled_orbital": {"eV": 2.04, "percent_on_the_guest": 61}, "lowest_empty_orbital": {"eV": 6.48, "percent_on_the_guest": 66}}, "+3": {"nearest_atoms_Å": {"O": [2.0, 2.0, 2.15, 2.15, 2.17, 2.17]}, "largest_move_of_a_host_atom_Å": 1.11, "the_cell's_moment_μB": 3, "moment_on_the_guest_μB": 2.31, "highest_filled_orbital": {"eV": 2.63, "percent_on_the_guest": 61}, "lowest_empty_orbital": {"eV": 7.79, "percent_on_the_guest": 38}}, "+2": {"nearest_atoms_Å": {"O": [2.0, 2.13, 2.16, 2.17, 2.24, 2.29], "Al": [2.36]}, "largest_move_of_a_host_atom_Å": 1.26, "the_cell's_moment_μB": 2, "moment_on_the_guest_μB": 1.53, "highest_filled_orbital": {"eV": 3.94, "percent_on_the_guest": 63}, "lowest_empty_orbital": {"eV": 7.97, "percent_on_the_guest": 37}}, "+1": {"nearest_atoms_Å": {"O": [2.1, 2.14, 2.19, 2.26, 2.28, 2.32], "Al": [2.33, 2.55]}, "largest_move_of_a_host_atom_Å": 1.19, "the_cell's_moment_μB": 1, "moment_on_the_guest_μB": 0.81, "highest_filled_orbital": {"eV": 4.91, "percent_on_the_guest": 60}, "lowest_empty_orbital": {"eV": 8.33, "percent_on_the_guest": 6}}, "0": {"nearest_atoms_Å": {"O": [2.17, 2.17, 2.17, 2.17, 2.17, 2.17], "Y": [2.53, 2.53, 2.53], "Al": [2.71, 2.71]}, "largest_move_of_a_host_atom_Å": 0.41, "the_cell's_moment_μB": 0, "highest_filled_orbital": {"eV": 4.86, "percent_on_the_guest": 52}, "lowest_empty_orbital": {"eV": 8.15, "percent_on_the_guest": 9}}}}}, "structure": {"host": {"relaxed_in": "r²SCAN", "relaxed_by": "our DFT code", "cell": {"a": 12.01}, "sites": [["Y", "24c", 0.125, 0, 0.25], ["Al", "16a", 0, 0, 0], ["Al", "24d", 0.375, 0, 0.25], ["O", "96h", 0.0307, 0.0504, 0.649]], "starting_structure": "a measured one from the Crystallography Open Database"}, "defect_in_r²SCAN": {"supercell_vectors_Å": [[6.005, 6.005, -6.005], [6.005, 6.005, 6.005], [6.005, -6.005, -6.005]], "the_16_nearest_atoms_from_the_guest_by_charge_Å": {"+6": [["O", 0.36, -0.51, -1.74], ["O", -0.62, -1.71, 0.51], ["O", -1.78, 0.43, -0.48], ["O", 0.54, 1.8, -0.28], ["O", 1.76, -0.37, 0.62], ["O", -0.4, 0.44, 2.0], ["Al", -0.78, -1.63, 2.39], ["Al", -0.09, 3.04, -1.47], ["Al", 1.52, 0.06, -3.07], ["Al", 3.04, -1.56, 0.06], ["Al", -3.09, 1.53, 0.13], ["Y", -0.07, -3.16, -1.43], ["Y", 3.12, 1.53, 0.11], ["Y", -1.59, -0.01, -3.09], ["Y", -3.13, -1.57, 0.07], ["Y", 0.03, 3.17, 1.57]], "+5": [["O", -1.8, 0.39, -0.55], ["O", 1.75, -0.45, 0.65], ["O", 0.35, -0.68, -1.8], ["O", 0.63, 1.82, -0.38], ["O", -0.65, -1.82, 0.44], ["O", -0.38, 0.7, 1.86], ["Al", -0.63, -2.08, 2.2], ["Al", 1.5, -0.04, -3.0], ["Al", -0.04, 3.02, -1.52], ["Y", 0.01, 3.03, 1.54], ["Y", 3.08, 1.47, 0.08], ["Al", -3.09, 1.48, 0.09], ["Al", 3.02, -1.61, 0.05], ["Al", -1.55, 0.09, 3.06], ["Y", -0.03, -3.12, -1.43], ["Y", -1.56, -0.07, -3.06]], "+4": [["O", 0.69, 0.41, 1.81], ["O", -0.29, -1.86, 0.61], ["O", 0.35, 1.83, -0.75], ["O", -0.63, -0.39, -1.88], ["O", -1.88, 0.68, 0.36], ["O", 2.04, -0.18, -0.38], ["Al", 2.08, 1.87, -0.69], ["Y", -3.0, 0.06, -1.5], ["Al", -1.47, -3.04, -0.03], ["Al", -3.02, 0.01, 1.52], ["Y", -1.41, 3.09, -0.02], ["Y", 0.13, -1.48, 3.06], ["Al", 0.08, 1.56, 3.03], ["Al", 0.1, -1.5, -3.06], ["Y", -0.04, 1.56, -3.11], ["Y", 1.57, -3.12, 0.03]], "+3": [["O", -1.99, -0.17, -0.07], ["O", 0.08, 0.19, 1.99], ["O", 0.35, -2.13, 0.24], ["O", -0.23, 2.13, -0.34], ["O", 0.38, -0.81, -1.99], ["O", 1.99, 0.81, -0.37], ["Al", 1.4, 2.3, 0.4], ["Al", -0.39, -2.31, -1.4], ["Al", 0.77, -1.54, 2.4], ["Al", -2.4, 1.55, -0.76], ["Y", 2.42, -1.58, -0.79], ["Y", 0.79, 1.59, -2.41], ["O", -1.64, 1.17, -2.48], ["O", 2.49, -1.16, 1.64], ["Y", -2.29, 0.0, 2.29], ["O", -1.03, -1.91, 2.88]], "+2": [["O", -1.98, 0.03, 0.12], ["O", 0.56, -0.72, -1.92], ["O", 0.3, 0.57, 2.06], ["O", 0.52, -2.09, 0.28], ["O", -0.34, 2.24, -0.17], ["O", 2.03, 1.07, -0.19], ["Al", 0.97, 1.93, 0.99], ["Al", -0.25, -2.2, -1.34], ["Al", -2.25, 1.77, -0.59], ["Y", 0.91, 1.78, -2.14], ["Y", 2.52, -1.39, -0.66], ["Al", 0.92, -1.28, 2.54], ["O", -1.53, 1.36, -2.34], ["Y", -2.19, 0.22, 2.43], ["O", 2.62, -0.95, 1.78], ["O", -0.88, -1.64, 2.94]], "+1": [["O", -2.07, 0.0, 0.12], ["O", 0.56, -0.73, -1.93], ["O", 0.28, 0.56, 2.09], ["O", 0.5, -2.18, 0.29], ["O", -0.38, 2.26, -0.14], ["O", 2.05, 1.09, -0.18], ["Al", 0.95, 1.91, 0.99], ["Al", -0.31, -2.16, -1.3], ["Y", 0.88, 1.74, -2.1], ["Y", 2.44, -1.37, -0.63], ["Al", -2.28, 1.73, -0.57], ["Al", 0.88, -1.3, 2.52], ["O", -1.57, 1.34, -2.33], ["Y", -2.21, 0.19, 2.4], ["O", 2.59, -0.96, 1.8], ["O", -0.91, -1.67, 2.94]], "0": [["O", 1.16, 1.8, -0.3], ["O", 0.3, -1.8, -1.16], ["O", 1.79, -0.3, 1.17], ["O", -1.17, 0.3, -1.8], ["O", -1.8, -1.16, 0.3], ["O", -0.3, 1.16, 1.8], ["Y", 1.79, 0.0, -1.8], ["Y", -1.79, 1.8, 0.0], ["Y", 0.0, -1.8, 1.8], ["Al", 1.57, 1.57, 1.58], ["Al", -1.58, -1.57, -1.57], ["Al", 1.54, 3.0, -1.52], ["Al", 2.99, -1.52, 1.55], ["Al", 1.52, -3.0, -1.54], ["Al", -1.55, 1.52, -3.0], ["Al", -3.0, -1.54, 1.52]]}}}, "notes": {"on all the methods": ["Charges from +6 to 0 were calculated, in a supercell of 80 atoms whose images lie 10.4 Å apart. There, at one mean-value k-point, away from Γ, VASP relaxed 138 defect structures with PBEsol, and then, with r²SCAN, the best at each charge that the defect held. A relaxation stops, often at its first step in the second functional, once it is predicted to gain under 4 meV more in the first or 8 meV in the second (16 after its first step), and that gain is counted. One that runs out of steps may have up to 50 meV left. The size correction (after Kumagai and Oba) uses a static permittivity of 11.2. Of the structures in PBEsol, 84 began from random places, at charges of +6, +5, +4, +3, +2, +1 and 0. Where PBEsol left other forms near the best there, the lowest few were relaxed in r²SCAN too. Last, ten in PBEsol began from the best structure of a nearby charge. That stage, with its finds carried to nearby charges, lowered the first supercell's own state by 0.24 eV at +6. Since the first supercell's size can decide between close structures, three more of them, at charges of +6 and +5, were relaxed in r²SCAN in a larger one too. For the charge +6 such a structure lies 0.21 eV (3% of HSE06's gap) below the earlier choice there, and 0.15 eV above it in the first supercell. It takes that one's place in both cells. Unless it was supplied later, a structure that was replaced didn't go on to the hybrids, in which it could be the lower. After all that, three more structures were supplied, since other runs of ours suggested a lower state or a further stable charge. At +6 and +4 there were two that we had reached by relaxations, at this charge or others, from a starting structure with the guest in a host atom's place and that atom beside it. At +5 there was one that we had reached by relaxations, at this charge or others, from a structure that our searches by DFT had found for another guest in this crystal. Each was relaxed in r²SCAN in the first supercell and, if it was sound there, in the larger one, which decides. That lowered r²SCAN's own state by 0.82 eV at +6, 0.75 eV at +5 and 0.39 eV at +4. Each form that we had reached so was also tried in PBEsol at any nearby charge where it seemed promising, and only the best were supplied.", "But for what was supplied, only its likeliest places and some random ones were calculated, so a lower one may have been missed.", "A guest that takes a host atom's site, and leaves that atom between the others, can count as this defect too, but the search often misses such forms. The values aren't compared with those of the two as separate defects, which may cost less.", "At a charge of +6, +5 and +4 it has in effect taken one Al's site in the first supercell, so the atom without a site is the host's.", "Only the nearest neighbours are listed, so longer bonds may be left out.", "Every value leaves out spin–orbit coupling, which in r²SCAN hardly changes the host's gap.", "The host was relaxed with its symmetry kept. On a coarser k-mesh that both codes took, VASP's gap with the supercell's PAW files differs from our DFT code's in HSE06 by +0.012 eV (+0.2%).", "DD-RSH-CAM's share of exact exchange comes from the electronic permittivity in r²SCAN, and wasn't made self-consistent. Fitted to the screening in the random-phase approximation on r²SCAN's bands, its inverse range is 1.45 Å⁻¹.", "The search can still miss a lower structure. In 91 settled defects of a random sample, twelve further random starting structures at each charge that they held lowered the least energy at some Fermi level by over 0.1 eV in 11, in r²SCAN's first supercell. The median of those falls was 0.4 eV (17% of the gap), and the largest 1.9 eV. Counting unstable charges too, 27 of 424 states fell by over 0.1 eV. This record's values include no such further random structures.", "At a charge of +6, the stage with random starts replaced the search's earlier state, for a gain of under 0.5 eV. That earlier state may not have gone on to any larger supercell or hybrid, where it could be the lower. ", "To scale any error here, 0.1 eV is 1.6% of this crystal's gap in HSE06. The tests and other runs of ours that the methods' notes cite mostly used earlier builds of the programs."], "on r²SCAN": ["Aligned by the mean electrostatic potential, HSE06's valence-band top lies 0.83 eV below r²SCAN's, and its conduction-band bottom 0.31 eV above r²SCAN's, whose gap is 5.12 eV with the supercell's settings. Unless it is said below, a deep level stays put while those edges move, so its depth changes by that edge's shift.", "With r²SCAN, VASP also relaxed the states that are stable or nearly so in a larger supercell, of 160 atoms whose images lie 12.0 Å apart, and corrected them likewise. That changed their energies by −0.16 eV at +6, −0.19 eV at +5, −0.20 eV at +4, −0.22 eV at +3, −0.12 eV at +2, −0.11 eV at +1 and −0.16 eV at 0. The results include those changes, while the structures and the relaxation that follows a capture are the first cell's. Any other charge takes the change of the nearest one that was repeated, or of that one's earlier structure where the larger cell chose another. Counting from the valence-band top, and with the structures that the larger cell chose, the first cell alone gave (+6/+5) at 0.78 eV; (+5/+4) at 1.85 eV; (+4/+3) at 3.09 eV; (+3/+2) at 3.91 eV; (+2/+1) at 4.65 eV; (+1/0) at 5.03 eV. A still larger cell might move the formation energy by up to as much again, either way.", "At a charge of +4, with two unpaired electrons and 89% of the atoms' spin on one Mo, it has 6 O at 1.98 to 2.08 Å, and one Al atom has moved 2.8 Å away from it. At a charge of +3, with three unpaired electrons and 85% of the atoms' spin on one Mo, it has 6 O at 2.00 to 2.18 Å, and 2 Al atoms have moved 1.1 Å away from it. At a charge of +5, with one unpaired electron and 83% of the atoms' spin on one Mo, it has 6 O at 1.92 to 2.02 Å, and one Al atom has moved 3.0 Å away from it. At a charge of +2, with two unpaired electrons and 84% of the atoms' spin on one Mo, it has 6 O at 1.99 to 2.30 Å and 1 Al at 2.37 Å, and one Al atom has moved 1.2 Å away from it. At a charge of +6, it has 6 O at 1.85 to 2.08 Å, and one Al atom has moved 2.9 Å away from it.", "At a charge of +4 the defect can capture an electron from the conduction-band bottom, which frees 3.19 eV. The atoms then rearrange, by 31.5 amu^½ Å in mass-weighted distance, and give 0.84 eV to phonons, so the emission peaks at 2.35 eV. Of that relaxation, 0.42 eV is the correction for the cell's size, mostly for the ions' polarisation beyond it. The motion and its forces are only those within the cell. An atom moves by 1.5 Å or more, even to the nearest copy of the final structure. Any error in HSE06's gap passes into these energies. So this capture's relaxation may include a step from one well to another, which one pair of parabolas doesn't describe, and no phonon energy, Huang–Rhys factor, barrier or width is given. This isn't the light of a transition within Mo's own d or f shells, which wasn't calculated. The electron is taken from its band's edge, though by this method it first traps itself in this crystal, by perhaps 0.25 eV, which would lower the zero-phonon line by as much. In our tests of an earlier version of this method in GaN, emission peaks were 0.15 to 0.9 eV too low, or 4 to 26% of its gap. The guest has a host atom's site at a charge of +4 but not at +3, so the zero-phonon line and any relaxation energy include that rearrangement, which a capture may not bring about.", "Where Mo has a partly filled d or f shell, its levels are less sure, since r²SCAN misplaces such a shell. No run was made at a negative charge, since the search stops where PBEsol shows no level of the defect's own for more electrons, so such a state isn't ruled out. At a charge of +6 the correction for the cell's size is 7.3 eV. It takes the charge as a point, and hasn't been tested here at so high a charge, so what rests on that state is less sure than usual.", "With the Fermi level less than 1.77 eV above the valence-band top its energy is below zero, so it would form until it had pushed the Fermi level back.", "The size correction reaches 7.3 eV in the first supercell, so the energy at a charge of +6, +5, +4 and +3 is less sure. The level (+6/+5) lies inside r²SCAN's own valence band, and would leave the gap if it moved with that edge to HSE06's. By this method, the last hole at a charge of +6 is bound hardly more deeply, if at all, than one that traps itself in the perfect crystal, which gains 0.66 eV with its self-interaction avoided. So it may belong or pass to the host, and that charge may not be stable. Its structure at a charge of +1 and 0 isn't described here, and may differ by bonds that are broken or made. HSE06 often makes so wide a gap too narrow, by a few tenths of an eV or, in the widest, by over 2 eV, so levels may lie further from one edge or both than is given, and one just inside the true gap may be missed. The edges' error also passes into the formation energies of charged states, and of those with a shallow or localised carrier.", "The chemical potentials rest on energies at 0 K in r²SCAN, by our DFT code, of the elements, the host and any competing phases, each relaxed within its symmetry and searched for lower magnetic states in small cells. Those phases were picked from lists of known and predicted crystals by earlier calculations and learned potentials' estimates, so one may have been missed. Unmeasured cells that seem to be only the host with a little of the guest weren't counted."], "on HSE06": ["Our DFT code then relaxed the perfect cell and ten of the defect's structures in HSE06, on the same lattice. The perfect cell's atoms moved by up to 0.01 Å, which gained 0.02 eV, and the defect's structures were given the same moves beforehand. The valence-band top and the gap of 6.28 eV are HSE06's by our DFT code for the crystal's own cell, whose atoms were relaxed likewise, but on a k-mesh and with its symmetry kept. That widened the gap by 0.03 eV.", "At each structure's end our DFT code searched for a lower electronic state, with the net spin free. The atoms were held in that search, so it can miss a state that is lower only once they have moved. For the states that count it found none more than 0.03 eV lower.", "Last, this hybrid relaxed the defect straight from each supplied structure. At +6, +5 and +4 that gave the state that counts, whose gain on relaxing is from there.", "With r²SCAN, VASP also relaxed the states that are stable or nearly so in a larger supercell, of 160 atoms whose images lie 12.0 Å apart, and corrected them likewise. That changed their energies by −0.16 eV at +6, −0.19 eV at +5, −0.20 eV at +4, −0.22 eV at +3, −0.12 eV at +2, −0.11 eV at +1 and −0.16 eV at 0. HSE06 wasn't run in that cell, and its energies at those charges are given the same changes. Any other charge takes the change of the nearest one that was repeated, or of that one's earlier structure where the larger cell chose another.", "As the Fermi level rises through the gap, the defect's charge goes from +6 to +5, then +4, then +3, then +2, then +1, then 0. (+6/+5) lies 0.42 eV above the valence-band top and 5.86 eV below the conduction-band bottom. (+5/+4) lies 1.67 eV above the valence-band top and 4.61 eV below the conduction-band bottom. (+4/+3) lies 3.07 eV above the valence-band top and 3.21 eV below the conduction-band bottom. (+3/+2) lies 3.93 eV above the valence-band top and 2.35 eV below the conduction-band bottom. (+2/+1) lies 4.72 eV above the valence-band top and 1.57 eV below the conduction-band bottom. (+1/0) lies 5.25 eV above the valence-band top and 1.04 eV below the conduction-band bottom. No negative state was found to be stable in the gap.", "Counting from the valence-band top, the study from r²SCAN's energies, in HSE06's gap of 6.25 eV on r²SCAN's structure, has (+6/+5) at 0.75 eV; (+5/+4) at 1.84 eV; (+4/+3) at 3.07 eV; (+3/+2) at 4.01 eV; (+2/+1) at 4.66 eV; (+1/0) at 4.97 eV.", "At a charge of +4, with two unpaired electrons and 78% of the atoms' spin on one Mo, it has 6 O at 1.97 to 2.07 Å, and one Al atom has moved 2.8 Å away from it. At a charge of +5, with one unpaired electron and 76% of the atoms' spin on one Mo, it has 6 O at 1.91 to 2.02 Å, and one Al atom has moved 3.0 Å away from it. At a charge of +3, with three unpaired electrons and 74% of the atoms' spin on one Mo, it has 6 O at 2.00 to 2.17 Å, and 2 Al atoms have moved 1.1 Å away from it. At a charge of +6, it has 6 O at 1.84 to 2.09 Å, and one Al atom has moved 2.9 Å away from it. At a charge of +2, with two unpaired electrons and 73% of the atoms' spin on one Mo, it has 6 O at 1.98 to 2.28 Å and 1 Al at 2.36 Å, and one Al atom has moved 1.2 Å away from it.", "The defect's own relaxation in HSE06 gained 0.05 eV at +6, 0.04 eV at +5, 0.03 eV at +4, 0.05 eV at +3, 0.02 eV at +2, 0.02 eV at +1 and 0.01 eV at 0.", "At a charge of +4 the defect can capture an electron from the conduction-band bottom, which frees 3.21 eV. The atoms then rearrange, by 31.6 amu^½ Å in mass-weighted distance, and give 0.77 eV to phonons, so the emission peaks at 2.45 eV. Of that relaxation, 0.41 eV is the correction for the cell's size, mostly for the ions' polarisation beyond it. The motion and its forces are only those within the cell. An atom moves by 1.5 Å or more, even to the nearest copy of the final structure. Any error in HSE06's gap passes into these energies. So this capture's relaxation may include a step from one well to another, which one pair of parabolas doesn't describe, and no phonon energy, Huang–Rhys factor, barrier or width is given. This isn't the light of a transition within Mo's own d or f shells, which wasn't calculated. This hybrid's light, as it's calculated here, wasn't checked against measurement. The guest has a host atom's site at a charge of +4 but not at +3, so the zero-phonon line and any relaxation energy include that rearrangement, which a capture may not bring about.", "Where Mo has a partly filled d or f shell, its levels are less sure, since its starting structures and spins come mostly from semilocal functionals, and a hybrid too can misplace such a shell. No run was made at a negative charge, since the search stops where PBEsol shows no level of the defect's own for more electrons, so such a state isn't ruled out. At a charge of +6 the correction for the cell's size is 5.5 eV. It takes the charge as a point, and hasn't been tested here at so high a charge, so what rests on that state is less sure than usual.", "In the study in r²SCAN, the last hole at a charge of +6 is bound hardly more deeply, if at all, than one that traps itself in the perfect crystal, which gains 0.66 eV with its self-interaction avoided. So it may belong or pass to the host, and that charge may not be stable. HSE06 often makes so wide a gap too narrow, by a few tenths of an eV or, in the widest, by over 2 eV, so levels may lie further from one edge or both than is given, and one just inside the true gap may be missed."], "on DD-RSH-CAM": ["Our DFT code then relaxed the perfect cell and ten of the defect's structures in DD-RSH-CAM, on the same lattice. The perfect cell's atoms moved by up to 0.02 Å, which gained 0.08 eV, and the defect's structures were given the same moves beforehand. The valence-band top and the gap of 8.08 eV are DD-RSH-CAM's by our DFT code for the crystal's own cell, whose atoms were relaxed likewise, but on a k-mesh and with its symmetry kept. That widened the gap by 0.01 eV. DD-RSH-CAM's share of exact exchange falls from 100% at short range to 29% at long range, which is the inverse of the crystal's electronic permittivity, and is half way between at 0.3 Å.", "At each structure's end our DFT code searched for a lower electronic state, with the net spin free. The atoms were held in that search, so it can miss a state that is lower only once they have moved. For the states that count it found none more than 0.03 eV lower.", "Last, this hybrid relaxed the defect straight from each supplied structure. At +6, +5 and +4 that gave the state that counts, whose gain on relaxing is from there.", "With r²SCAN, VASP also relaxed the states that are stable or nearly so in a larger supercell, of 160 atoms whose images lie 12.0 Å apart, and corrected them likewise. That changed their energies by −0.16 eV at +6, −0.19 eV at +5, −0.20 eV at +4, −0.22 eV at +3, −0.12 eV at +2, −0.11 eV at +1 and −0.16 eV at 0. DD-RSH-CAM wasn't run in that cell, and its energies at those charges are given the same changes. Any other charge takes the change of the nearest one that was repeated, or of that one's earlier structure where the larger cell chose another.", "As the Fermi level rises through the gap, the defect's charge goes from +6 to +5, then +4, then +3, then +2, then +1, then 0. (+6/+5) lies 1.10 eV above the valence-band top and 6.98 eV below the conduction-band bottom. (+5/+4) lies 2.46 eV above the valence-band top and 5.61 eV below the conduction-band bottom. (+4/+3) lies 4.20 eV above the valence-band top and 3.87 eV below the conduction-band bottom. (+3/+2) lies 5.27 eV above the valence-band top and 2.81 eV below the conduction-band bottom. (+2/+1) lies 6.08 eV above the valence-band top and 2.00 eV below the conduction-band bottom. (+1/0) lies 6.73 eV above the valence-band top and 1.35 eV below the conduction-band bottom. No negative state was found to be stable in the gap.", "Counting from the valence-band top, the study from r²SCAN's energies, in HSE06's gap of 6.3 eV, has (+6/+5) at 0.75 eV; (+5/+4) at 1.84 eV; (+4/+3) at 3.07 eV; (+3/+2) at 4.01 eV; (+2/+1) at 4.66 eV; (+1/0) at 4.97 eV. That puts (+6/+5) 5.51 eV, (+5/+4) 4.42 eV, (+4/+3) 3.19 eV, (+3/+2) 2.25 eV, (+2/+1) 1.59 eV and (+1/0) 1.28 eV below HSE06's conduction-band bottom.", "At a charge of +4, with two unpaired electrons and 80% of the atoms' spin on one Mo, it has 6 O at 1.96 to 2.07 Å, and one Al atom has moved 2.8 Å away from it. At a charge of +5, with one unpaired electron and 77% of the atoms' spin on one Mo, it has 6 O at 1.89 to 2.00 Å, and one Al atom has moved 3.0 Å away from it. At a charge of +3, with three unpaired electrons and 77% of the atoms' spin on one Mo, it has 6 O at 2.00 to 2.17 Å, and 2 Al atoms have moved 1.1 Å away from it. At a charge of +6, it has 6 O at 1.81 to 2.10 Å, and one Al atom has moved 2.9 Å away from it. At a charge of +2, with two unpaired electrons and 77% of the atoms' spin on one Mo, it has 6 O at 2.00 to 2.29 Å and 1 Al at 2.36 Å, and one Al atom has moved 1.3 Å away from it.", "The defect's own relaxation in DD-RSH-CAM gained 0.20 eV at +6, 0.14 eV at +5, 0.12 eV at +4, 0.15 eV at +3, 0.08 eV at +2, 0.08 eV at +1 and 0.04 eV at 0.", "At a charge of +3 the defect can capture a hole from the valence-band top, which frees 4.20 eV. The atoms then rearrange, by 31.6 amu^½ Å in mass-weighted distance, and give 2.18 eV to phonons, so the emission peaks at 2.02 eV. Of that relaxation, 0.40 eV is the correction for the cell's size, mostly for the ions' polarisation beyond it. The motion and its forces are only those within the cell. An atom moves by 1.5 Å or more, even to the nearest copy of the final structure. Any error in DD-RSH-CAM's gap passes into these energies. So this capture's relaxation may include a step from one well to another, which one pair of parabolas doesn't describe, and no phonon energy, Huang–Rhys factor, barrier or width is given. This isn't the light of a transition within Mo's own d or f shells, which wasn't calculated. This hybrid's light, as it's calculated here, wasn't checked against measurement. The guest has a host atom's site at a charge of +4 but not at +3, so the zero-phonon line and any relaxation energy include that rearrangement, which a capture may not bring about.", "Where Mo has a partly filled d or f shell, its levels are less sure, since its starting structures and spins come mostly from semilocal functionals, and a hybrid too can misplace such a shell. No run was made at a negative charge, since the search stops where PBEsol shows no level of the defect's own for more electrons, so such a state isn't ruled out. At a charge of +6 the correction for the cell's size is 5.7 eV. It takes the charge as a point, and hasn't been tested here at so high a charge, so what rests on that state is less sure than usual.", "In the study in r²SCAN, the last hole at a charge of +6 is bound hardly more deeply, if at all, than one that traps itself in the perfect crystal, which gains 0.66 eV with its self-interaction avoided. So it may belong or pass to the host, and that charge may not be stable. In our tests on oxides of Zn, Cd or main-group metals, DD-RSH-CAM's gap was usually wider than the measured one, in nine of them by 0.7 eV on average. So this gap may be too wide, and levels may lie nearer one edge or both than is given."]}, "run_times": ["HSE06 single point, with a search for lower states, in our DFT code (80 atoms): 205 s on 8 vCPUs (AMD EPYC).", "HSE06 relaxation, with a search for lower states, in our DFT code, 8 runs (80 to 81 atoms): 130 to 1,555 s each on 8 vCPUs (AMD EPYC, Intel Xeon).", "HSE06 band edges of the host in our DFT code (80 atoms): 66 s on 16 vCPUs (AMD EPYC).", "HSE06 relaxation of the host's own cell in our DFT code (80 atoms): 94 s on 8 vCPUs (AMD EPYC).", "HSE06 band edges of the host in our DFT code (80 atoms): 434 s on 8 vCPUs (Intel Xeon).", "DD-RSH-CAM single point, with a search for lower states, in our DFT code (80 atoms): 325 s on 8 vCPUs (AMD EPYC).", "DD-RSH-CAM relaxation, with a search for lower states, in our DFT code, 8 runs (80 to 81 atoms): 237 to 4,247 s each on 8 vCPUs (AMD EPYC, Intel Xeon).", "DD-RSH-CAM band edges of the host in our DFT code (80 atoms): 80 s on 16 vCPUs (AMD EPYC).", "DD-RSH-CAM relaxation of the host's own cell in our DFT code (80 atoms): 570 s on 8 vCPUs (Intel Xeon).", "DD-RSH-CAM band edges of the host in our DFT code (80 atoms): 540 s on 8 vCPUs (Intel Xeon).", "HSE06 relaxation, with a search for lower states, in our DFT code, 4 runs (81 atoms): 22 to 39 s each on one H100.", "HSE06 single point, with a search for lower states, in our DFT code (81 atoms): 15 s on one H100.", "DD-RSH-CAM relaxation, with a search for lower states, in our DFT code, 4 runs (81 atoms): 33 to 62 s each on one H100.", "DD-RSH-CAM single point, with a search for lower states, in our DFT code (81 atoms): 37 s on one H100.", "HSE06 single point of a reference in our DFT code (1 atoms): 21 s on 8 vCPUs (AMD EPYC).", "r²SCAN single point, with a search for lower states, in our DFT code, 8 runs (80 to 81 atoms): 51 to 256 s each on 8 vCPUs (AMD EPYC 9755, Intel Xeon).", "r²SCAN single point of a reference in our DFT code (1 atoms): 4 s on 8 vCPUs (AMD EPYC).", "G₀W₀ of the host in our DFT code (80 atoms): 156 s on 16 vCPUs (Intel Xeon).", "G₀W₀ of a doped supercell in our DFT code, 2 runs (81 atoms): 95 to 256 s each on 16 vCPUs (AMD EPYC 9755, Intel Xeon)."]}